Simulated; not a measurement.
{"subject": "Diffusion of C along the coincidence interface of Al(111) with Ti-terminated TiN(111)", "series": ["Solutes and the host's own atoms diffusing along the coincidence interface of Al(111) with Ti-terminated TiN(111), in which the moving element changes", "Diffusion of C along interfaces of Al (fcc), in which the liner or cap changes"], "method": "Plane-wave PAW r²SCAN, at a cutoff of 510 eV, with no spin–orbit coupling, zero-point energy, tunnelling or entropy. The periodic cell has 161 sites and one defect, 10.2 Å from its images. Its size is fixed, as are the atoms at its second interface, 13.9 Å away through the Al and 9.6 Å on the other side. The perfect crystal's cell has 108 sites, and meshes that are about as dense. A learned potential proposed the defect's forms and the hops between them, some of several atoms at once, from 4.5 Å into the Al, where heights are negative, to 1.0 Å beyond the interface. The guest wasn't tried on the sites of the TiN or inside that, where it may lie lower. An optimiser of ours then relaxed on r²SCAN's forces the forms that might be lowest, and the forms and saddles of the lowest routes, aiming at 0.03 eV/Å, on 4 k-points and with a Gaussian smearing of 0.25 eV. Those runs had no spin. Hops in which atoms pass from site to site in a ring round the cell were left out. Each relaxed hop was traced from end to end, in steps that move no atom by more than about 1 Å, so a short one may have no points but its ends and its top. No frequencies were calculated. Each energy is a single point on 28 k-points, with a search for lower electronic states, extrapolated from a smearing of 0.15 eV. There the program solves a few k-points and interpolates to the rest, and the search's trials take a coarser mesh. The other methods are such single points on r²SCAN's deciding structures, on 28 k-points, scaled to their own volume of Al: PBEsol (480 eV, lengths × 1.0048) and RPBE (480 eV, lengths × 1.0177). Lengths, charges and moments are r²SCAN's. A route is a chain of hops that carries C on without end, at least partly along the named direction, and its migration barrier is its highest point over that defect's lowest form. Each activation energy counts from the lowest state in its own cell, so where the interface binds the mover it can have a higher one than the crystal and still carry more. An activation energy adds the cost of forming that defect from the lowest state of C in the same cell, with the host's atoms taken from or given to the perfect crystal. C was made to travel only as an interstitial.", "known_errors": "In random cases without a gap, a second search, twice as hard and on another potential, changed the easiest direction's value by 0.03 eV on average (2% of the mean value), and by over 0.1 eV in 4 of 32, and the other direction's by 0.02 eV on average (1% of the mean value), and by over 0.1 eV in 3 of 32. In tests, mostly of metals' grain boundaries, a new search in a cell of about twice the area changed the easiest direction's value by 0.15 eV on average (8% of the mean value), and by over 0.1 eV in 7 of 12, and the other direction's by 0.13 eV on average (6% of the mean value), and by over 0.1 eV in 3 of 11. One ordered boundary or interface at 0 K isn't a real one, which is more disordered and has many routes.", "lab_check": "This sort missed its lab check, of activation energies along wires' interfaces. Differences between liners or caps were off by 0.39 eV, or 128% of their measured size. Real liners and caps are often amorphous, and ours are crystals.", "clean_interface": {"method": "r²SCAN", "surface_cells_of_wire_and_partner": [13, 12], "angle_between_their_shortest_lattice_vectors_deg": 16.1, "wire_strain_percent": 0, "partner_principal_strains_percent": [-1.7, -1.7], "wire_thickness_A": 13.9, "partner_thickness_A": 9.6, "wire_atoms_in_a_full_layer": 13, "wire_atoms_added_at_the_interface": -1, "wires_outer_layers": [{"atoms": 12, "spacing_from_the_partners_first_layer_A": 2.22}], "pairs_across_the_interface": {"Al-N": {"shortest_A": 3.73}, "Al-Ti": {"shortest_A": 2.75, "within_3.37_A": {"pairs_per_nm2": 40.1, "mean_A": 2.79}}}, "work_of_parting_one_layer_within_the_wire_J_m2": 1.79, "found_by": "learned potentials' searches over translations and the number of the wire's atoms, with the lowest forms relaxed in r²SCAN. The orientation and termination were chosen, and the interface was kept sharp."}, "at_the_interface": [{"defect": "C on a site", "searched": {"PET-MAD": {"starts": 25, "forms": 9}, "r²SCAN": {"forms": 2}}, "forms": [{"form": "A", "C": {"height_A": -0.38, "neighbours_A": {"Al": [2.0, 2.0, 2.02], "Ti": [2.13, 2.19, 2.3]}, "next_atom_beyond_those_A": 2.73, "Voronoi_volume_A3": 9.5, "from_the_nearest_Al_site_A": 1.74}, "over_the_lowest_form_eV": {"r²SCAN": 0.0}}], "lowest_form_over_the_lowest_state_of_C_here_eV": {"r²SCAN": 0.74, "PBEsol": 0.8, "RPBE": 0.69}}, {"defect": "C as an interstitial", "searched": {"PET-MAD": {"starts": 127, "forms": 54, "paths": 762}, "r²SCAN": {"forms": 21, "paths": 14, "further_tops_looked_at": 42}}, "forms": [{"form": "A", "C": {"height_A": -0.38, "neighbours_A": {"Al": [1.99, 1.99, 1.99], "Ti": [2.2, 2.2, 2.21]}, "next_atom_beyond_those_A": 2.72, "Voronoi_volume_A3": 9.2}, "over_the_lowest_form_eV": {"r²SCAN": 0.0}}, {"form": "B", "C": {"height_A": -0.34, "neighbours_A": {"Al": [1.99, 2.0, 2.01], "Ti": [2.13, 2.21, 2.22]}, "next_atom_beyond_those_A": 2.7, "Voronoi_volume_A3": 9.3}, "over_the_lowest_form_eV": {"r²SCAN": 0.09}}, {"form": "C", "C": {"height_A": -2.45, "neighbours_A": {"Al": [2.06, 2.06, 2.06, 2.12, 2.12, 2.12]}, "next_atom_beyond_those_A": 3.47, "Voronoi_volume_A3": 9.8}, "over_the_lowest_form_eV": {"r²SCAN": 0.17}}, {"form": "D", "C": {"height_A": -2.3, "neighbours_A": {"Al": [2.05, 2.06, 2.12, 2.13, 2.15, 2.19]}, "next_atom_beyond_those_A": 3.41, "Voronoi_volume_A3": 10.1}, "over_the_lowest_form_eV": {"r²SCAN": 0.39}}, {"form": "E", "C": {"height_A": -2.53, "neighbours_A": {"Al": [1.98, 2.02, 2.02, 2.05, 2.07]}, "next_atom_beyond_those_A": 2.98, "Voronoi_volume_A3": 10.0}, "over_the_lowest_form_eV": {"r²SCAN": 0.64}}, {"form": "F", "C": {"height_A": -3.06, "neighbours_A": {"Al": [1.9, 1.92, 1.98, 2.11, 2.15]}, "next_atom_beyond_those_A": 2.97, "Voronoi_volume_A3": 9.8}, "over_the_lowest_form_eV": {"r²SCAN": 0.7}}, {"form": "G", "C": {"height_A": -2.21, "neighbours_A": {"Al": [1.96, 1.97, 2.14, 2.16, 2.18, 2.29]}, "next_atom_beyond_those_A": 3.39, "Voronoi_volume_A3": 9.6}, "over_the_lowest_form_eV": {"r²SCAN": 0.72}}, {"form": "H", "C": {"height_A": -2.62, "neighbours_A": {"Al": [1.96, 1.98, 1.99, 2.01, 2.18]}, "next_atom_beyond_those_A": 2.9, "Voronoi_volume_A3": 9.9}, "over_the_lowest_form_eV": {"r²SCAN": 0.73}}, {"form": "I", "C": {"height_A": -3.04, "neighbours_A": {"Al": [1.91, 1.92, 1.97, 2.11, 2.16]}, "next_atom_beyond_those_A": 3.07, "Voronoi_volume_A3": 9.9}, "over_the_lowest_form_eV": {"r²SCAN": 0.74}}], "lowest_form_over_the_lowest_state_of_C_here_eV": {"r²SCAN": 0.0, "PBEsol": 0.0, "RPBE": 0.0}, "main_hops": [{"hop": 1, "between_forms": ["D", "C"], "atoms_that_move_A": [["C", 1.65]], "C_at_the_top": {"height_A": -2.47, "neighbours_A": {"Al": [1.96, 1.99, 2.0, 2.04]}, "next_atom_beyond_those_A": 2.56, "Voronoi_volume_A3": 10.3}, "top_over_its_two_ends_eV": {"r²SCAN": [0.48, 0.7]}, "top_over_the_lowest_form_eV": {"r²SCAN": 0.87}}, {"hop": 2, "between_forms": ["F", "D"], "atoms_that_move_A": [["C", 2.06]], "C_at_the_top": {"height_A": -2.9, "neighbours_A": {"Al": [1.9, 1.91, 1.92, 1.99]}, "next_atom_beyond_those_A": 2.89, "Voronoi_volume_A3": 10.8}, "top_over_its_two_ends_eV": {"r²SCAN": [0.18, 0.5]}, "top_over_the_lowest_form_eV": {"r²SCAN": 0.88}}, {"hop": 3, "between_forms": ["G", "H"], "atoms_that_move_A": [["C", 1.17]], "C_at_the_top": {"height_A": -2.34, "neighbours_A": {"Al": [1.97, 2.0, 2.1, 2.13, 2.25, 2.39]}, "next_atom_beyond_those_A": 3.31, "Voronoi_volume_A3": 10.2}, "top_over_its_two_ends_eV": {"r²SCAN": [0.18, 0.17]}, "top_over_the_lowest_form_eV": {"r²SCAN": 0.9}}, {"hop": 4, "between_forms": ["E", "I"], "atoms_that_move_A": [["C", 1.32]], "C_at_the_top": {"height_A": -2.91, "neighbours_A": {"Al": [1.91, 1.92, 1.96, 1.99]}, "next_atom_beyond_those_A": 2.97, "Voronoi_volume_A3": 10.7}, "top_over_its_two_ends_eV": {"r²SCAN": [0.33, 0.23]}, "top_over_the_lowest_form_eV": {"r²SCAN": 0.97}}], "lowest_route_along_[-101]": {"hops_in_a_repeat": 9, "repeat_A": {"[-101]": 2.83, "[1-21]": 9.78}, "highest_hop": 4, "migration_barrier_eV": {"r²SCAN": 0.97, "PBEsol": 0.79, "RPBE": 0.66}}, "lowest_route_along_[1-21]": {"hops_in_a_repeat": 9, "repeat_A": {"[-101]": 2.83, "[1-21]": 9.78}, "highest_hop": 4, "migration_barrier_eV": {"r²SCAN": 0.97, "PBEsol": 0.79, "RPBE": 0.66}}}], "result": {"along [-101]": {"carried_in_r²SCAN_by": "C as an interstitial", "activation_energy_eV": {"r²SCAN": 0.97, "PBEsol": 0.79, "RPBE": 0.66}}, "along [1-21]": {"carried_in_r²SCAN_by": "C as an interstitial", "activation_energy_eV": {"r²SCAN": 0.97, "PBEsol": 0.79, "RPBE": 0.66}}, "log10_rates": {"about": "The common logarithm of (kT/h) exp(−E/kT), per second, with that activation energy as E. The prefactor is assumed, and entropies and correlation are left out, so it may be off by a few powers of ten.", "at_100_C": {"easiest direction": {"r²SCAN": -0.2, "PBEsol": 2.2, "RPBE": 4.0, "spread": 4.2}}, "at_400_C": {"easiest direction": {"r²SCAN": 5.9, "PBEsol": 7.2, "RPBE": 8.2, "spread": 2.3}}}}, "structures": {"of": "C as an interstitial, at the interface, relaxed in r²SCAN", "cell_A": [[9.8873, 2.4465, 0.0], [-7.0623, 7.3394, 0.0], [0.0, 0.0, 23.5013]], "interface_at_z_A": 11.75, "symbols": "Al Al Al Al Al Al Al Al Al Al Al Al Al N N N N N N N N N N N N Ti Ti Ti Ti Ti Ti Ti Ti Ti Ti Ti Ti Al Al Al Al Al Al Al Al Al Al Al Al Al Al Al Al Al Al Al Al Al Al Al Al Al Al Al Al Al Al Al Al Al Al Al Al Al Al Al Al Al Al Al Al Al Al Al Al Al Al Al Al Al Al Al Al Al Al Al Al Al Al Al Al Ti Ti Ti Ti Ti Ti Ti Ti Ti Ti Ti Ti N N N N N N N N N N N N Ti Ti Ti Ti Ti Ti Ti Ti Ti Ti Ti Ti N N N N N N N N N N N N Ti Ti Ti Ti Ti Ti Ti Ti Ti Ti Ti Ti C", "lowest_form_A": [[5.38, 4.9, 22.44], [3.92, 7.62, 22.59], [9.14, 2.45, 22.59], [-1.91, 2.46, 22.46], [-3.24, 4.95, 22.46], [-4.95, 7.61, 22.44], [0.88, 2.62, 22.44], [-0.42, 4.86, 22.46], [-1.95, 7.2, 22.44], [3.79, 2.46, 22.42], [2.73, 5.01, 22.44], [1.13, 7.11, 22.59], [6.52, 2.1, 22.44], [-0.23, 4.52, 18.96], [-3.74, 8.15, 19.0], [2.59, 3.69, 19.0], [1.87, 6.55, 19.01], [-0.93, 7.37, 18.99], [5.45, 2.89, 19.0], [4.73, 5.71, 18.99], [8.29, 2.08, 19.01], [-2.31, 2.47, 18.96], [-3.04, 5.29, 18.96], [-5.85, 6.09, 19.01], [0.51, 1.65, 18.99], [-0.65, 2.91, 20.14], [-4.19, 6.48, 20.17], [2.17, 2.04, 20.16], [1.37, 4.91, 20.17], [-1.44, 5.74, 20.14], [4.96, 1.28, 20.16], [4.23, 4.07, 20.16], [0.68, 7.84, 20.14], [7.12, 3.33, 20.17], [-3.5, 3.64, 20.14], [3.51, 6.87, 20.14], [-6.95, 7.36, 20.14], [6.6, 4.07, 1.27], [5.21, 6.56, 1.3], [-6.12, 6.59, 1.35], [-0.47, 1.65, 1.29], [-1.86, 4.1, 1.29], [-3.29, 6.56, 1.27], [2.37, 1.68, 1.29], [0.99, 4.1, 1.27], [-0.44, 6.52, 1.29], [5.18, 1.63, 1.29], [3.82, 4.09, 1.29], [2.43, 6.53, 1.35], [0.93, 8.94, 1.35], [-4.68, 5.74, 3.59], [0.96, 0.85, 3.61], [-0.44, 3.29, 3.58], [-1.87, 5.73, 3.58], [-3.27, 8.19, 3.6], [2.38, 3.28, 3.6], [0.97, 5.72, 3.59], [-0.46, 8.17, 3.61], [5.19, 3.28, 3.6], [3.8, 5.72, 3.61], [2.37, 8.18, 3.62], [8.01, 3.28, 3.59], [6.61, 5.72, 3.58], [-3.28, 4.93, 5.88], [-4.69, 7.39, 5.91], [0.96, 2.48, 5.92], [-0.45, 4.92, 5.87], [-1.87, 7.36, 5.92], [3.78, 2.47, 5.94], [2.39, 4.91, 5.91], [0.95, 7.35, 5.89], [6.59, 2.47, 5.91], [5.2, 4.92, 5.92], [3.8, 7.37, 5.89], [9.43, 2.49, 5.89], [-1.87, 2.47, 5.88], [-1.86, 4.11, 8.15], [-3.27, 6.59, 8.18], [2.34, 1.69, 8.26], [0.99, 4.07, 8.18], [-0.42, 6.47, 8.23], [5.19, 1.62, 8.26], [3.82, 4.12, 8.26], [2.43, 6.55, 8.14], [0.93, 8.95, 8.14], [6.57, 4.1, 8.18], [5.26, 6.63, 8.23], [-6.13, 6.61, 8.15], [-0.55, 1.68, 8.23], [-0.14, 4.65, 10.53], [-3.66, 8.11, 10.62], [2.5, 3.65, 10.62], [1.85, 6.59, 10.7], [-0.84, 7.56, 10.61], [5.46, 2.99, 10.62], [4.53, 5.7, 10.61], [-5.87, 6.06, 10.7], [8.33, 2.09, 10.7], [-2.25, 2.34, 10.53], [-3.19, 5.32, 10.53], [0.62, 1.49, 10.61], [-4.22, 6.55, 12.87], [-0.71, 2.92, 12.83], [-1.41, 5.7, 12.83], [4.97, 1.25, 12.85], [2.14, 2.06, 12.85], [1.44, 4.92, 12.87], [0.73, 7.77, 12.88], [4.26, 4.11, 12.85], [3.56, 6.96, 12.88], [0.02, 0.03, 12.88], [7.08, 3.28, 12.87], [-3.47, 3.7, 12.83], [-2.57, 6.95, 14.02], [0.96, 3.28, 14.02], [0.25, 6.14, 14.03], [6.61, 1.65, 14.02], [3.79, 2.47, 14.02], [3.08, 5.32, 14.02], [2.38, 8.18, 14.04], [5.91, 4.51, 14.02], [-4.68, 4.91, 14.03], [1.67, 0.43, 14.02], [-1.16, 1.25, 14.03], [-1.86, 4.1, 14.1], [-3.05, 5.33, 15.25], [0.49, 1.66, 15.23], [-0.2, 4.51, 15.25], [-0.92, 7.36, 15.23], [3.31, 0.84, 15.24], [2.62, 3.69, 15.24], [1.91, 6.55, 15.25], [5.44, 2.87, 15.24], [4.74, 5.73, 15.23], [-5.87, 6.14, 15.25], [8.26, 2.05, 15.25], [-2.33, 2.45, 15.25], [-1.39, 5.73, 16.5], [2.14, 2.06, 16.51], [1.43, 4.91, 16.51], [0.72, 7.77, 16.51], [4.97, 1.25, 16.51], [4.26, 4.1, 16.51], [3.55, 6.95, 16.51], [7.09, 3.28, 16.51], [-3.51, 3.68, 16.5], [-4.21, 6.54, 16.51], [0.03, 0.02, 16.51], [-0.68, 2.87, 16.5], [-1.86, 4.1, 17.76], [-5.38, 7.75, 17.78], [0.97, 3.27, 17.77], [0.26, 6.14, 17.78], [-2.56, 6.96, 17.77], [3.79, 2.46, 17.78], [3.07, 5.32, 17.78], [6.62, 1.66, 17.78], [5.9, 4.5, 17.77], [-4.7, 4.9, 17.78], [2.38, 8.17, 17.78], [-1.14, 1.24, 17.78], [-1.86, 4.1, 11.37]], "top_of_the_easiest_route_A": [[5.38, 4.9, 22.44], [3.92, 7.62, 22.59], [9.14, 2.45, 22.59], [-1.91, 2.46, 22.46], [-3.24, 4.95, 22.46], [-4.95, 7.61, 22.44], [0.88, 2.62, 22.44], [-0.42, 4.86, 22.46], [-1.95, 7.2, 22.44], [3.79, 2.46, 22.42], [2.73, 5.01, 22.44], [1.13, 7.11, 22.59], [6.52, 2.1, 22.44], [-0.23, 4.52, 18.96], [-3.74, 8.15, 19.0], [2.59, 3.69, 19.0], [1.87, 6.55, 19.01], [-0.93, 7.37, 18.99], [5.45, 2.89, 19.0], [4.73, 5.71, 18.99], [8.29, 2.08, 19.01], [-2.31, 2.47, 18.96], [-3.04, 5.29, 18.96], [-5.85, 6.09, 19.01], [0.51, 1.65, 18.99], [-0.65, 2.91, 20.14], [-4.19, 6.48, 20.17], [2.17, 2.04, 20.16], [1.37, 4.91, 20.17], [-1.44, 5.74, 20.14], [4.96, 1.28, 20.16], [4.23, 4.07, 20.16], [0.68, 7.84, 20.14], [7.12, 3.33, 20.17], [-3.5, 3.64, 20.14], [3.51, 6.87, 20.14], [-6.95, 7.36, 20.14], [6.52, 4.07, 1.27], [5.14, 6.56, 1.3], [-6.2, 6.59, 1.35], [-0.54, 1.66, 1.29], [-1.94, 4.1, 1.28], [-3.38, 6.57, 1.26], [2.29, 1.67, 1.28], [0.92, 4.1, 1.28], [-0.52, 6.53, 1.28], [5.1, 1.63, 1.27], [3.73, 4.08, 1.28], [2.36, 6.54, 1.35], [0.85, 8.95, 1.34], [-4.81, 5.74, 3.6], [0.83, 0.84, 3.61], [-0.57, 3.28, 3.56], [-2.0, 5.73, 3.57], [-3.42, 8.18, 3.6], [2.25, 3.27, 3.59], [0.83, 5.73, 3.59], [-0.61, 8.16, 3.58], [5.04, 3.28, 3.55], [3.66, 5.73, 3.6], [2.23, 8.18, 3.61], [7.89, 3.29, 3.57], [6.48, 5.72, 3.58], [-3.46, 4.92, 5.91], [-4.89, 7.37, 5.94], [0.77, 2.49, 5.92], [-0.64, 4.92, 5.89], [-2.07, 7.35, 5.9], [3.58, 2.46, 5.92], [2.18, 4.91, 5.88], [0.73, 7.39, 5.88], [6.39, 2.49, 5.77], [5.0, 4.93, 5.86], [3.59, 7.4, 5.88], [9.21, 2.52, 5.9], [-2.04, 2.49, 5.87], [-2.03, 4.16, 8.29], [-3.6, 6.47, 8.28], [2.09, 1.68, 8.3], [0.81, 4.12, 8.21], [-0.63, 6.48, 8.18], [4.76, 1.42, 8.19], [3.61, 4.13, 8.18], [2.16, 6.57, 8.08], [0.64, 9.01, 8.13], [6.44, 4.38, 8.12], [4.93, 6.61, 8.17], [-6.46, 6.62, 8.19], [-0.68, 1.72, 8.24], [-0.24, 4.53, 10.66], [-3.69, 8.14, 10.65], [2.56, 3.68, 10.62], [1.9, 6.56, 10.68], [-0.9, 7.34, 10.68], [5.53, 2.87, 10.69], [4.73, 5.68, 10.65], [-5.77, 6.06, 10.67], [8.38, 2.12, 10.67], [-2.22, 2.5, 10.66], [-2.99, 5.27, 10.67], [0.54, 1.61, 10.67], [-4.18, 6.54, 12.87], [-0.65, 2.88, 12.88], [-1.37, 5.73, 12.89], [4.99, 1.24, 12.86], [2.17, 2.06, 12.86], [1.45, 4.92, 12.86], [0.75, 7.78, 12.86], [4.27, 4.09, 12.85], [3.58, 6.95, 12.87], [0.06, 0.02, 12.88], [7.12, 3.29, 12.88], [-3.49, 3.69, 12.87], [-2.55, 6.95, 14.04], [0.99, 3.28, 14.04], [0.28, 6.14, 14.03], [6.63, 1.66, 14.03], [3.81, 2.47, 14.03], [3.1, 5.32, 14.03], [2.4, 8.17, 14.03], [5.92, 4.5, 14.02], [-4.67, 4.91, 14.03], [1.7, 0.42, 14.04], [-1.12, 1.24, 14.03], [-1.84, 4.09, 14.04], [-3.02, 5.32, 15.25], [0.51, 1.65, 15.25], [-0.2, 4.51, 15.25], [-0.9, 7.37, 15.25], [3.34, 0.83, 15.25], [2.63, 3.69, 15.24], [1.92, 6.55, 15.24], [5.45, 2.88, 15.24], [4.74, 5.72, 15.24], [-5.85, 6.13, 15.25], [8.28, 2.06, 15.25], [-2.31, 2.46, 15.25], [-1.38, 5.73, 16.5], [2.16, 2.06, 16.52], [1.44, 4.91, 16.51], [0.74, 7.77, 16.51], [4.98, 1.25, 16.51], [4.27, 4.09, 16.51], [3.56, 6.94, 16.51], [7.1, 3.28, 16.51], [-3.5, 3.68, 16.5], [-4.2, 6.54, 16.51], [0.04, 0.02, 16.52], [-0.67, 2.87, 16.5], [-1.86, 4.09, 17.77], [-5.38, 7.75, 17.78], [0.97, 3.28, 17.78], [0.26, 6.14, 17.78], [-2.56, 6.95, 17.78], [3.8, 2.46, 17.78], [3.07, 5.32, 17.78], [6.62, 1.66, 17.78], [5.91, 4.5, 17.78], [-4.69, 4.9, 17.78], [2.38, 8.17, 17.78], [-1.14, 1.24, 17.78], [-0.96, 9.96, 8.84]]}, "run_times": ["search for forms and paths on the learned potential PET-MAD, 14 runs (161 to 162 atoms): 2 to 291 s each on 8 vCPUs (AMD EPYC, Intel Xeon).", "search for forms and paths on the learned potential PET-MAD (162 atoms): 9,388 s on 16 vCPUs (AMD EPYC).", "force constants on the learned potential PET-MAD, from which DFT's optimiser starts, 14 runs (161 to 162 atoms): 43 to 340 s each on 8 vCPUs (AMD EPYC, Intel Xeon).", "r²SCAN relaxations of forms, paths and saddles in the DFT code, 18 runs (161 to 162 atoms): 12 to 154 s each on one H100.", "r²SCAN single point, with a search for lower electronic states, in the DFT code, 14 runs (161 to 162 atoms): 37 to 66 s each on one H100.", "PBEsol stresses of the perfect crystal, for its lattice, in the DFT code (1 atoms): 4 s on 16 vCPUs (AMD EPYC).", "PBEsol single point, with a search for lower electronic states, in the DFT code, 3 runs (161 to 162 atoms): 21 to 23 s each on one H100.", "RPBE stresses of the perfect crystal, for its lattice, in the DFT code (1 atoms): 4 s on 16 vCPUs (AMD EPYC).", "RPBE single point, with a search for lower electronic states, in the DFT code, 3 runs (161 to 162 atoms): 21 to 24 s each on one H100.", "r²SCAN single point, with a search for lower electronic states, in the DFT code (161 atoms): 33 s on one H200.", "PBEsol single point, with a search for lower electronic states, in the DFT code (161 atoms): 21 s on one H200.", "RPBE single point, with a search for lower electronic states, in the DFT code (161 atoms): 19 s on one H200.", "r²SCAN single point, with a search for lower electronic states, in the DFT code (108 atoms): 138 s on 8 vCPUs (AMD EPYC).", "PBEsol single point, with a search for lower electronic states, in the DFT code (108 atoms): 62 s on 8 vCPUs (AMD EPYC).", "RPBE single point, with a search for lower electronic states, in the DFT code (108 atoms): 65 s on 8 vCPUs (AMD EPYC)."]}